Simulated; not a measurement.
{"formula": "Mg2As", "space_group": "I4/mmm", "property": "Bader charges", "method": {"name": "r²SCAN, with Bader's analysis of the density", "program": "our DFT code", "known_error": "In our tests on over 100 crystals, our DFT code's and VASP's mean charges of an element differed by 0.01 e in the median, and by about 0.3 e at most, in perchlorates, where our DFT code's match a calculation with all the electrons."}, "notes": ["Sites are numbered by element in the order of the structure's list, and are given only where an element's atoms differ by 0.05 e or more.", "A Bader charge is not an oxidation state: in a salt it's usually smaller, and in an alloy it also counts how the atoms share the space.", "Our own script averages the atoms' charges, and gives any maximum of the density on a bond between two like atoms of a non-metal or metalloid to those atoms.", "Electrons between the atoms, as in an electride, count as an atom's unless the density has a maximum there."], "structure": {"cell": {"a": 4.1, "c": 13.977}, "sites": [["Mg", "4c", 0, 0.5, 0], ["Mg", "4e", 0, 0, 0.1715], ["As", "4e", 0, 0, 0.3618]], "relaxed_in": "r²SCAN", "starting_structure": "a calculated one from the Open Quantum Materials Database"}, "values": {"mean_charges_e": {"Mg": 1.57, "As": -2.58}, "charges_of_unlike_sites_e": {"Mg1": 1.54, "Mg2": 1.6}, "mean_basin_volumes_Å3": {"Mg": 6.6, "As": 40.6}, "electrons_outside_the_atoms_per_formula_unit": 0.56}, "ground_state": {"method": "r²SCAN", "program": "our DFT code", "energy_above_hull_meV_per_atom": 127, "magnetic_order": "none"}, "notes_on_the_results": {"notes": ["The density has maxima away from the nuclei, whose 0.56 electrons per formula unit belong to no atom.", "The basins leave out 8% of the cell, where the density is under 0.001 electrons per bohr³ or belongs to no atom."]}, "run_times": {"this_property": ["Our DFT code, r²SCAN single point with Bader charges (6 atoms, 800 k-points): 18 s on 4 vCPUs (Intel Xeon)."]}}